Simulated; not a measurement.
{"material": "amorphous Ge₂₈Sb₇Si₆Te₅₉", "family": "selector and phase-change alloys", "design": {"base": "Te", "second": "Ge", "second_percent": 28, "third": "Sb", "third_percent": 7, "fourth": "Si", "fourth_percent": 6}, "nominal_atomic_percent": {"Ge": 28.0, "Sb": 7.0, "Si": 6.0, "Te": 59.0}, "method": "A learned potential (a NEP) cooled 6 melts of about 100 atoms (starting temperature 1200 K) at 0.7 K/ps, under 0.3 GPa, and another, PET-MAD, annealed them. r²SCAN+rVV10 then relaxed each glass's atoms and volume at 0 K. The melts were cooled under a load, which was chosen to bring six trial glasses near their measured densities. So fast a quench leaves more disorder than a real glass has, and the composition may really crystallise or unmix. The cells were relaxed in r²SCAN+rVV10 at one k-point, without spin, first by VASP and then more tightly by our DFT code, which moved a cell's atoms by up to 1.24 Å. The density, the neighbours, the spectrum and HSE06's levels are our DFT code's, of the cells as it left them. The moduli, the formation energy and any dielectric constant are VASP's, of the cells as VASP had left them. A cell counts as relaxed if no force is over 0.15 eV/Å. A learned potential proposes how the ions follow a strain or a field, and directions in which it slides are pinned. That can leave one cell's modulus a fifth too high. The moduli are Voigt's averages, an upper bound. Neighbours are counted within 0.4 Å of the sum of their covalent radii but not across four-membered rings, and their means are over the atoms. The mean bond length averages each kind of bond's median. The formation energy is from the elements' crystals and molecules, whose runs had their own cutoff and k-meshes, with no correction. The electrons' responses are plain r²SCAN's. The spectrum is our DFT code's, of independent electrons on a 2×2×2 mesh, with the empty bands raised by HSE06's shift. Tauc's line is fitted where α is 100,000 to 400,000 per cm. The index is at 1550 nm, from that spectrum alone. The index leaves out the defects' absorption, below the Tauc gap or under 0.25 eV in r²SCAN. From that cut up to the foot of the range of Tauc's fit, or to 0.2 eV above the cut if that is higher, ε₂ is capped by a curve of Tauc's form, (1 − cut/E)², which is scaled to meet the spectrum there, so that ε₂ falls to zero with no step. That shape is a choice. The index's standard error holds the cut and the cap still. A nearly gapless cell's index can be a fifth from the others'. In plain r²SCAN the mean gap of the cells is 0.51 eV at Γ, but 0.36 eV on the spectrum's mesh, so a gap at Γ can overstate a cell's band gap.", "check_against_measurements": {"summary": "Against measurements on chalcogenide films and glasses, this method's mean error, and its root-mean-square error in a change, were: density 3% low and 4% (32 cases, and 1 with no value); Young's modulus 14% low and 20% (32 cases); index 7% high and 11% (18 cases); dielectric constant κ 4% high and 24% (8 cases, and 2 with no value); Tauc gap 22% low and 29% (27 cases). Over amorphous materials of all sorts, they were 1% high and 2% for 50 bond lengths, and 1% high and 13% for 53 coordination numbers. Between like materials the Tauc gap did no better than predicting no change. There were too few cases to judge dielectric constant κ. No formation energy or thermal conductivity was compared. The check didn't have the cap on the spectrum, or our DFT code's relaxation, spectra and levels, so the errors with those are untested.", "properties": {"density": {"bar": "met", "least_change_taken_as_resolved": "10%"}, "Young's modulus": {"bar": "missed, with an error in a change of 20%, against a bar of 13% and 44% for predicting no change", "least_change_taken_as_resolved": "22%"}, "refractive index": {"bar": "missed, with an error in a change of 11%, against a bar of 3.5% and 22% for predicting no change", "least_change_taken_as_resolved": "13%"}, "mean bond length": {"bar": "missed, with an error in a change of 2.7% among films, against a bar of 2% and 22% for predicting no change", "least_change_taken_as_resolved": "4%"}, "mean coordination number": {"bar": "missed, with an error in a change of 13% (15% among films), against a bar of 10% and 69% for predicting no change", "least_change_taken_as_resolved": "17%"}}, "failed": {"Tauc gap, between like materials": "an error in a change of 29%, against a bar of 9% and 24% for predicting no change"}}, "density_g_per_cm3": {"mean": 5.315, "standard_error": 0.023, "cells": 6}, "youngs_modulus_gpa": null, "refractive_index": {"mean": 4.228, "standard_error": 0.059, "cells": 6}, "static_dielectric_constant": {"mean": 26.518, "standard_error": 1.61, "cells": 2}, "tauc_gap_ev": {"mean": 0.663, "standard_error": 0.045, "cells": 6}, "mean_coordination": {"mean": 2.794, "standard_error": 0.011, "cells": 6}, "mean_bond_length_angstrom": {"mean": 2.711, "standard_error": 0.003, "cells": 6}, "formation_energy_ev_per_atom": {"mean": 0.039, "standard_error": 0.003, "cells": 6}, "reuss_lower_bound_on_youngs_modulus_gpa": null, "neighbours": {"Ge": {"Ge": {"number": 0.251, "median_distance_angstrom": 2.612}, "Sb": {"number": 0.036, "median_distance_angstrom": 2.757}, "Si": {"number": 0.048, "median_distance_angstrom": 2.402}, "Te": {"number": 3.126, "median_distance_angstrom": 2.72}}, "Sb": {"Ge": {"number": 0.143, "median_distance_angstrom": 2.757}, "Sb": {"number": 0.095, "median_distance_angstrom": 2.948}, "Si": {"number": 0.024, "median_distance_angstrom": 2.613}, "Te": {"number": 2.881, "median_distance_angstrom": 2.889}}, "Si": {"Ge": {"number": 0.222, "median_distance_angstrom": 2.402}, "Sb": {"number": 0.028, "median_distance_angstrom": 2.613}, "Si": {"number": 0.111, "median_distance_angstrom": 2.339}, "Te": {"number": 3.639, "median_distance_angstrom": 2.531}}, "Te": {"Ge": {"number": 1.483, "median_distance_angstrom": 2.72}, "Sb": {"number": 0.344, "median_distance_angstrom": 2.889}, "Si": {"number": 0.372, "median_distance_angstrom": 2.531}, "Te": {"number": 0.114, "median_distance_angstrom": 2.831}}}, "spectrum": {"note": "Near and below the gap it includes the defect states that so fast a quench leaves. There one cell's transition can dominate, and so coarse a mesh can exaggerate it.", "photon_energy_ev": [0.2, 0.7, 1.2, 1.7, 2.2, 2.7, 3.2, 3.7], "epsilon_2": [0.0, 1.137, 6.534, 10.501, 13.557, 15.221, 14.86, 14.122]}, "each_cells_hse06_gap_between_levels_at_gamma_ev": [0.793, 0.443, 0.959, 0.695, 0.866, 0.757], "hse06_shift_of_the_spectrum_ev": 0.295, "each_cells_refractive_index": [4.311, 4.214, 4.218, 4.457, 4.079, 4.081], "notes_on_the_results": {"why_null": "Values of youngs_modulus_gpa and reuss_lower_bound_on_youngs_modulus_gpa that aren't known to be sound are left out.", "remarks": ["Cell 2 gave no response to a field. As VASP had left it, its gap in r²SCAN is under 0.25 eV, which is too narrow for a finite field.", "Cell 3 gave no response to a field. As VASP had left it, its gap in r²SCAN is under 0.25 eV, which is too narrow for a finite field.", "HSE06's highest filled and lowest empty levels at Γ may be a defect's.", "HSE06's shift is how much further apart it puts the six levels on each side of the gap, on average, than r²SCAN does.", "Tauc's line is fitted to the cells' mean r²SCAN spectrum of independent electrons, raised by HSE06's shift, where α is 100,000 to 400,000 cm⁻¹.", "The cells that have a spectrum have a mean density of 5.315 g/cm³.", "These cells' mean spectrum absorbs at the index's wavelength (α is about 20,000 cm⁻¹, before any cap), so that figure is the real part.", "The index depends on the place and the shape of its cut. With a linear ramp from 0.2 eV below the cut to 0.2 eV above it, in place of the cap, it would be 4.245."]}, "run_times": ["melt and quench on a learned NEP in LAMMPS, and an anneal on PET-MAD-S 1.6, 6 runs (96 to 102 atoms): 1,219 to 1,561 s each on 4 vCPUs (AMD EPYC).", "r²SCAN+rVV10 relaxation in our DFT code, 6 runs (96 to 102 atoms): 80 to 558 s each on 8 vCPUs (AMD EPYC, Intel Xeon).", "r²SCAN optical spectrum and HSE06 levels in our DFT code, 6 runs (96 to 102 atoms): 134 to 397 s each on 16 vCPUs (AMD EPYC, Intel Xeon)."]}